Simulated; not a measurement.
{"capacitor": "A film of wurtzite GaN (0001), 8 cation planes thick, at the polar bulk's lattice, between MoSi₂(110) electrodes", "model": "It's a periodic stack at 0 K, which starts as one domain with abrupt, coherent interfaces, though the search may move their outermost anions. One slab of the electrode joins the film's top to the next image's bottom, which shorts the capacitor. The cell's area is 78.9 Å², each plane has 9 of the film's cations, and the electrodes are strained onto it. Unless a change is named, the film starts stoichiometric, in whole bilayers. Polarisation is counted from the flat, layered form's, so it points to the metal-polar face.", "method": "Plane-wave PAW DFT in VASP 6.6.1 at 520 eV, with 2 irreducible k-points, Gaussian smearing of 0.15 eV and no spin. For each face the learned potential PET-MAD proposed structures, from a basin-hopping search of the registry and the outermost atoms' places, at one orientation of the electrode. Where it found several low ones, they were ranked by three DFT steps each, in a film of 6 cation planes whose middle was held as in the bulk. The whole stack's atoms and its third cell vector were then relaxed in r²SCAN+rVV10, with PET-MAD proposing the steps. Every other method is a single point on that structure. A barrier is the distance from the Fermi level to the film's band edge, extrapolated to its outermost cations along the straight line of the electrostatic potential at its middle's atoms, whose slope is the field. In a polar (001) fluorite that line is fitted with a tail from each face, which falls to 31% a plane, so its field is the one that the middle would have without the faces' distortions. r²SCAN+rVV10's edges are those of a crystal that repeats the film's middle, on a Γ-centred mesh and without spin–orbit coupling. Each other method's edges are those, moved by its difference from r²SCAN+rVV10 in the bulk. r²SCAN+rVV10, PBEsol, LDA and RPBE, whose gaps are too small, are each self-consistent in the whole stack. The values with HSE06's edges keep r²SCAN+rVV10's potential and Fermi level in the stack. The polarisation is the Berry phase of the crystal that repeats the middle, and the displacement field adds the electrons' response to the film's field, by PBEsol's optical permittivity. A layer's offset is null where it lacks a fifth or more of the bulk's anions. A contact is a pair within 1.2 times the sum of its covalent radii, and isn't a bond where anions lie between two metals.", "known_errors": "These ideal interfaces miss our marks against measured ones, which are rough, oxidised and full of defects. Our 52 barriers with HSE06's edges are a mean of 0.6 eV (28%) off, counting three that we couldn't calculate as wholly wrong, and their changes between electrodes 0.47 eV (94%), with 71% of signs right. In GaN the Fermi level always came out too near the valence band, by up to 1.2 eV. In our own tests, HSE06 in the whole stack differed from its edges alone by a mean of 0.15 eV, and by up to 0.7 (25%). An electrode twice as thick moved two stacks' barriers by up to 0.07 eV (3%), and Quantum ESPRESSO matched VASP's PBEsol barriers to a mean of 0.01 eV (under 1%). The barriers' changes on switching also miss our mark. Eight are a mean of 0.7 eV (130%) from measured ones, which is worse than guessing no change. SrRuO₃'s screening length on BaTiO₃ is 2.1 and 3.4 times two measured ones. An electrode twice as thick moved two stacks' changes by 0.05 eV (14 and 10%). Faces of nearly the same energy can have very different barriers, and the search can miss a lower one. Between HfO₂, Hf₀.₅Zr₀.₅O₂ and ZrO₂ on one electrode, beyond the usual shift between those films, 30% of the barriers differed by over 0.25 eV (14% of their mean), and the worst by 2.5 eV, which can reverse the change on switching. So such a difference may come from the face that was found, and not from the film or electrode.", "numerical_checks": "The relaxation took 6 DFT points, and left a largest force of 0.026 eV/Å. A single point with spin ended with no moment over 0.05 µB. A finer k-mesh moves PBEsol's barriers by up to 0.017 eV (0.9% of its gap), and the voltage across the film from 0.576 to 0.564 V (by 2%).", "doubts": ["The electrode is strained by up to 5.8%.", "Some of these results are doubtful; see the notes after them."], "the_film's_bulk": {"lattice": "stress-free", "atoms_in_its_cell": 4, "that_cell's_r²SCAN+rVV10_edges_A": [3.181, 3.181, 5.181], "angles_deg": [90.0, 90.0, 120.0], "gaps_eV": {"r²SCAN+rVV10": 2.32, "PBEsol": 1.91, "LDA": 1.96, "RPBE": 2.01, "TASK": 3.0, "HSE06": 3.25}, "the_polar_phase's_r²SCAN+rVV10_polarisation_across_the_film_uC_per_cm2": 133.9, "its_PBEsol_optical_permittivity": 5.9}, "the_electrodes": {"crystal": "tetragonal MoSi₂", "face": "MoSi₂(110)", "r²SCAN+rVV10_bulk_a_b_c_A": [3.198, 3.198, 7.811], "principal_strains_to_fit_the_film_percent": [5.8, 5.5], "atomic_planes": 5, "atoms_in_its_first_plane": {"Mo": 4, "Si": 8}}, "on_switching": {"about": "The downward state is the upward one inverted. Each polarity has its own lowest interfaces, so these include any change in their bonding or registry, which a real electrode may not follow. The effective screening length is ε₀ times the barrier's change over the displacement field's, and is negative where that bonding outweighs the imperfect screening.", "either_electrode": {"electron_barrier_with_the_polarisation_pointing_away_less_towards_it_eV": {"r²SCAN+rVV10": -0.65, "PBEsol": -0.58, "LDA": -0.58, "RPBE": -0.59, "the_methods_agree_in_sign": "yes", "PBEsol_on_a_finer_k-mesh": -0.56}, "r²SCAN+rVV10_effective_screening_length_A": -0.021}}, "polarised_upwards": {"outcome": "It stays polar, with 101% of the bulk's polarisation across its middle.", "between_the_outermost_cation_planes_A": 18.18, "barriers_at_the_bottom_and_top_eV": {"HSE06's edges on r²SCAN+rVV10's line-up": {"for_electrons": [1.1, 1.75], "for_holes": [2.14, 1.49]}, "r²SCAN+rVV10": {"for_electrons": [0.73, 1.38], "for_holes": [1.58, 0.92]}, "PBEsol": {"for_electrons": [0.49, 1.07], "for_holes": [1.4, 0.83]}, "LDA": {"for_electrons": [0.54, 1.12], "for_holes": [1.41, 0.83]}, "RPBE": {"for_electrons": [0.57, 1.15], "for_holes": [1.43, 0.85]}, "PBEsol_on_a_finer_k-mesh": {"for_electrons": [0.51, 1.07], "for_holes": [1.39, 0.82]}}, "upward_field_in_the_film_MV_per_cm": {"r²SCAN+rVV10": 3.6, "PBEsol": 3.2, "LDA": 3.2, "RPBE": 3.2}, "r²SCAN+rVV10_in_the_middle": {"upward_polarisation_of_its_structure_at_no_field_uC_per_cm2": 135.2, "upward_displacement_field_uC_per_cm2": 137.1, "strain_across_the_film_percent": 0.0}, "r²SCAN+rVV10_cation_planes_from_the_bottom": {"height_A": [0.0, 2.59, 5.18, 7.77, 10.36, 12.96, 15.55, 18.18], "cations'_offset_above_their_layer's_anions_A": [0.65, 0.64, 0.64, 0.64, 0.65, 0.65, 0.65, 0.42], "that_offset_in_the_bulk_A": [0.64, 0.64, 0.64, 0.64, 0.64, 0.64, 0.64, 0.64], "states_at_the_Fermi_level_per_eV_and_cation": [0.015, 0.0014, 0.00025, 0.00016, 0.00056, 0.0039, 0.02, 0.054], "cations'_mean_Bader_charge_e": [1.6, 1.62, 1.62, 1.62, 1.62, 1.62, 1.55, 1.15]}, "r²SCAN+rVV10_interfaces": {"bottom": {"outermost_cations_to_the_electrode's_first_plane_A": 2.77, "that_plane's_buckling_A": 1.37, "outermost_non-metals'_heights_beyond_those_cations_A": {"N": [0.39, 0.61, 0.62, 0.63, 0.65, 0.7, 0.7, 0.76, 0.81]}, "contacts_from_the_film_to_the_electrode": [{"pair": "N–Si", "per_nm2": 6.3, "shortest_and_mean_A": [1.79, 1.81]}, {"pair": "N–Mo", "per_nm2": 5.1, "shortest_and_mean_A": [2.32, 2.34]}, {"pair": "Ga–Mo", "per_nm2": 5.1, "shortest_and_mean_A": [3.09, 3.23]}], "Bader_charge_of_the_electrode's_nearer_half_e_per_nm2": 5.46, "outermost_non-metals'_mean_Bader_charges_e": {"N": -1.7}, "search": "PET-MAD relaxed 192 structures, and DFT tried 4. In J/m² over the chosen one they had 0.06, 0.00, 0.09, 0.24 in r²SCAN+rVV10, roughly, and -0.01, 0.00, 0.09, 0.13 on PET-MAD."}, "top": {"outermost_cations_to_the_electrode's_first_plane_A": 2.5, "that_plane's_buckling_A": 0.37, "outermost_non-metals'_heights_beyond_those_cations_A": {"N": [-0.75, -0.72, -0.71, -0.71, -0.69, -0.67, -0.67, -0.62, 1.75]}, "contacts_from_the_film_to_the_electrode": [{"pair": "N–Si", "per_nm2": 2.5, "shortest_and_mean_A": [1.77, 1.78]}, {"pair": "Ga–Si", "per_nm2": 5.1, "shortest_and_mean_A": [2.51, 2.58]}, {"pair": "N–Mo", "per_nm2": 2.5, "shortest_and_mean_A": [2.62, 2.62]}, {"pair": "Ga–Mo", "per_nm2": 7.6, "shortest_and_mean_A": [2.65, 2.81]}], "the_film_is_reconstructed_here": "Its outermost cations lie up to 1.8 Å from the bulk's sites.", "this_face_has_reacted": "The electrode took 1 of the film's N in each cell, against 9 of its cations in a plane.", "Bader_charge_of_the_electrode's_nearer_half_e_per_nm2": 1.52, "outermost_non-metals'_mean_Bader_charges_e": {"N": -1.61}, "search": "PET-MAD relaxed 192 structures, and DFT tried 4. In J/m² over the chosen one they had 0.05, 0.05, 0.00, 0.21 in r²SCAN+rVV10, roughly, and -0.12, -0.09, 0.00, 0.10 on PET-MAD."}}, "r²SCAN+rVV10_structure": {"formula": "Ga72N72Mo20Si40", "cell_A": [[9.544, 0.0, 0.0], [-4.772, 8.265, 0.0], [1.144, -2.356, 32.316]], "only_these_atoms_are_printed": "those from 0.7 Å inside the outermost cations' planes to 3.7 Å outside", "atoms_x_y_z_A": "Si 4.80 3.71 -3.55; Si 3.52 0.19 -3.16; Si -3.44 7.24 -3.13; Mo 5.73 1.52 -2.95; Mo 3.90 5.91 -2.94; Mo -1.19 5.87 -2.93; Mo 1.26 1.54 -2.92; Si 7.04 3.70 -2.38; Si 8.24 1.40 -2.38; Si 1.38 6.03 -2.36; Si 2.58 3.73 -2.35; Si 0.04 3.71 -2.17; N 4.90 1.00 -0.81; N 4.68 6.40 -0.76; N 1.59 0.97 -0.70; N -1.54 6.44 -0.70; N 6.46 3.74 -0.65; N 8.03 0.97 -0.63; N 3.13 3.66 -0.62; N 1.55 6.43 -0.61; N 0.03 3.71 -0.39; Ga 3.24 0.06 -0.17; Ga 4.81 2.79 -0.10; Ga -3.19 5.61 -0.09; Ga -4.71 8.23 -0.06; Ga 6.39 0.05 -0.05; Ga 3.17 5.52 0.05; Ga -0.06 5.58 0.13; Ga 1.60 2.69 0.14; Ga -1.57 2.78 0.16; N 3.16 0.02 17.50; N 1.64 2.83 17.51; N 4.81 2.75 17.51; N -1.51 2.75 17.56; Ga 0.03 7.39 18.00; Ga 3.21 7.11 18.05; Ga -3.19 7.27 18.09; Ga 1.74 4.70 18.16; Ga 3.19 1.86 18.19; Ga 6.44 1.79 18.25; Ga -1.50 4.61 18.25; Ga 0.08 1.78 18.26; Ga 4.98 4.50 18.40; N -0.03 7.55 19.94; Mo 3.42 5.54 20.48; Si -3.61 6.82 20.52; Si 8.36 0.08 20.59; Si 3.60 2.66 20.60; Si 6.19 4.00 20.61; Si 1.06 4.09 20.66; Si -1.17 2.68 20.72; Si 1.41 7.00 20.79; Mo 1.16 1.38 20.81; Si -1.48 8.15 20.81; Mo -1.24 5.41 20.84; Mo 6.05 1.37 20.84"}}, "notes_on_the_results": {"doubts": ["In this stack, the bottom electrode's plane 1, counted from the film, rearranged, with atoms 0.9 Å (rms) from its crystal's sites.", "In this stack, the top electrode's plane 1, counted from the film, slid over the next by 2.4 Å, out of its crystal's stacking.", "In this stack, the top face reacted in the search and isn't abrupt, as the electrode took 1 of the film's N in each cell, against 9 of its cations in a plane."]}, "run_times": ["r²SCAN+rVV10 relaxation of the film's bulk crystal in VASP (4 atoms): 376 s on 32 vCPUs (AMD EPYC).", "r²SCAN+rVV10, PBEsol, LDA, RPBE, TASK band edges of the film's bulk crystal in VASP (4 atoms): 32 s on 32 vCPUs (AMD EPYC).", "HSE06 band edges of the film's bulk crystal in VASP (4 atoms): 191 s on 32 vCPUs (AMD EPYC).", "r²SCAN+rVV10 Berry phases and PBEsol optical permittivity of the film's bulk crystal in VASP (4 atoms): 230 s on 32 vCPUs (AMD EPYC).", "r²SCAN+rVV10 relaxation of an electrode's bulk crystal in VASP (6 atoms): 698 s on 16 vCPUs (AMD EPYC).", "search for an interface's structure with the learned potential PET-MAD, 2 runs (132 atoms): 722 to 752 s each on 32 vCPUs (AMD EPYC).", "first relaxation of a capacitor with the learned potential PET-MAD, 8 runs (168 to 204 atoms): 14 to 35 s each on 8 vCPUs (AMD EPYC, Intel Xeon).", "r²SCAN+rVV10 relaxation of a capacitor in VASP, with steps from PET-MAD, 8 runs (168 to 204 atoms): 2,364 to 4,188 s each on 32 vCPUs (AMD EPYC).", "r²SCAN+rVV10 single point of a capacitor in VASP, with Bader charges by critic2 (204 atoms): 1,778 s on 32 vCPUs (AMD EPYC).", "PBEsol, LDA, RPBE single points of a capacitor in VASP (204 atoms): 1,810 s on 32 vCPUs (AMD EPYC).", "PBEsol single point of a capacitor in VASP (204 atoms): 1,230 s on 32 vCPUs (AMD EPYC).", "r²SCAN+rVV10 single point of a capacitor with spin in VASP (204 atoms): 2,620 s on 32 vCPUs (AMD EPYC).", "single points of a capacitor in VASP, with no result: 1,966 s on 32 vCPUs (AMD EPYC).", "r²SCAN+rVV10 band edges and Berry phase of a crystal that repeats the film's middle in VASP (4 atoms): 41 s on 32 vCPUs (Intel Xeon)."]}